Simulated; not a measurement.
{"series": "A surface atom takes a neighbour's end group (the atom's end groups: Cl₃; the atom's bonds to the solid: 1; the earlier steps: 2 × Cl₂; the group that moves: Cl)", "what_changes": "the surface and its site", "about": "These values are gathered from the members' own records, and the series may have further members that aren't given here. A pair of members is compared in the methods that have both. The methods disagree on it if two put it in opposite orders, each by more than any stated margin, and it's otherwise too close to tell if one is within that margin. Signs are counted likewise. A percentage is null where the mean size is within the margin. Agreement between methods doesn't show that they're right.", "quantities": [{"quantity": "the barrier from the lowest earlier minimum on the surface to the saddle, in eV", "methods_and_checks": [{"for": ["Ge(100)-(2×1), with one Cl on each dimer atom; site 1; (*Ge)GeCl₃", "Si₀.₅Ge₀.₅(100)-(2×1), with one Cl on each dimer atom; site 3; (*Ge)GeCl₃"], "about": "Plane-wave PAW DFT on slabs in the DFT code, with no zero-point terms. A learned potential proposed the structures, r²SCAN+rVV10 converged them, and any other method is a single point on those. Against seven measured activation energies of eliminations from silanes, halodisilanes and germanes in the gas, r²SCAN+rVV10 with zero-point terms was off by 0.18 eV on average (8%), and missed our mark on the changes between like reactions (0.28 eV off, or about 100% of their mean size). On those molecules ωB97M-V (7%) and CCSD(T) (5%) met our marks. Taking SiF₂, SiCl₂, GeCl₂ or GeBr₂ out of a whole dimer on a perfect (100) terrace needed about twice the energy that their measured desorption temperatures imply (2.1 eV or 93% more, for an assumed prefactor of 10¹⁴ per second), which missed our mark, so a real face probably loses them by another route. RPBE has no dispersion term, so can put a state that dispersion binds, as it does a large adsorbed molecule, far too high. The methods' agreement is therefore also counted without it."}, {"for": ["Si(100)-(2×1), with one Cl on each dimer atom; site 1; (*Si)SiCl₃", "Si₀.₅Ge₀.₅(100)-(2×1), with one Cl on each dimer atom; site 1; (*Si)SiCl₃", "Si₀.₅Ge₀.₅(100)-(2×1), with one Cl on each dimer atom; site 2; (*Si)GeCl₃"], "about": "Plane-wave PAW DFT on slabs in the DFT code, with no zero-point terms. A learned potential proposed the structures, r²SCAN+rVV10 converged them, and any other method is a single point on those. Against seven measured activation energies of eliminations from silanes, halodisilanes and germanes in the gas, r²SCAN+rVV10 with zero-point terms was off by 0.18 eV on average (8%), and missed our mark on the changes between like reactions (0.28 eV off, or about 100% of their mean size). On those molecules ωB97M-V (7%) and CCSD(T) (5%) met our marks. Taking SiF₂, SiCl₂, GeCl₂ or GeBr₂ out of a whole dimer on a perfect (100) terrace needed about twice the energy that their measured desorption temperatures imply (2.1 eV or 93% more, for an assumed prefactor of 10¹⁴ per second), which missed our mark, so a real face probably loses them by another route. RPBE has no dispersion term, so can put a state that dispersion binds, as it does a large adsorbed molecule, far too high. The methods' agreement is therefore also counted without it. A value “on a cluster” is a hybrid's on the slab, corrected to the named method on a cluster that is cut from it, and so isn't independent of that hybrid's."}], "members": [{"member": "Ge(100)-(2×1), with one Cl on each dimer atom; site 1; (*Ge)GeCl₃", "note": "Its own record lists a doubt. Earlier steps left its group in a pit, and the value includes the relief of any strain there. Its layer is crowded, and the value includes that strain or its relief.", "r²SCAN+rVV10": 0.43, "rev-vdW-DF2": 0.21, "RPBE": -0.46}, {"member": "Si(100)-(2×1), with one Cl on each dimer atom; site 1; (*Si)SiCl₃", "note": "Its own record lists a doubt. Earlier steps left its group in a pit, and the value includes the relief of any strain there. Its layer is crowded, and the value includes that strain or its relief.", "r²SCAN+rVV10": 0.42, "HSE06-D3(BJ)": 0.5, "rev-vdW-DF2": 0.31, "RPBE": 0.11}, {"member": "Si₀.₅Ge₀.₅(100)-(2×1), with one Cl on each dimer atom; site 1; (*Si)SiCl₃", "note": "Its own record lists a doubt. Earlier steps left its group in a pit, and the value includes the relief of any strain there. Its layer is crowded, and the value includes that strain or its relief.", "r²SCAN+rVV10": 0.52, "rev-vdW-DF2": 0.41, "RPBE": 0.12, "ωB97M-V on a cluster": 0.62}, {"member": "Si₀.₅Ge₀.₅(100)-(2×1), with one Cl on each dimer atom; site 2; (*Si)GeCl₃", "note": "Its own record lists a doubt. Earlier steps left its group in a pit, and the value includes the relief of any strain there. Its layer is crowded, and the value includes that strain or its relief.", "r²SCAN+rVV10": 0.51, "HSE06-D3(BJ)": 0.67, "rev-vdW-DF2": 0.27, "RPBE": -0.68}, {"member": "Si₀.₅Ge₀.₅(100)-(2×1), with one Cl on each dimer atom; site 3; (*Ge)GeCl₃", "note": "Its own record lists a doubt. Earlier steps left its group in a pit, and the value includes the relief of any strain there. Its layer is crowded, and the value includes that strain or its relief. The barrier counts from intermediate 1, in which other bonds have already changed, and so is that of the way on from there. The group first parts from its back bond, and only then takes the neighbour's Cl. ", "r²SCAN+rVV10": 0.45, "HSE06-D3(BJ)": 0.55, "rev-vdW-DF2": 0.57, "RPBE": 0.11}]}, {"quantity": "the largest rise on the whole way from the reactants to the products, any desorption included, in eV", "methods_and_checks": [{"for": ["Ge(100)-(2×1), with one Cl on each dimer atom; site 1; (*Ge)GeCl₃", "Si₀.₅Ge₀.₅(100)-(2×1), with one Cl on each dimer atom; site 3; (*Ge)GeCl₃"], "about": "Plane-wave PAW DFT on slabs in the DFT code, with no zero-point terms. A learned potential proposed the structures, r²SCAN+rVV10 converged them, and any other method is a single point on those. Against seven measured activation energies of eliminations from silanes, halodisilanes and germanes in the gas, r²SCAN+rVV10 with zero-point terms was off by 0.18 eV on average (8%), and missed our mark on the changes between like reactions (0.28 eV off, or about 100% of their mean size). On those molecules ωB97M-V (7%) and CCSD(T) (5%) met our marks. Taking SiF₂, SiCl₂, GeCl₂ or GeBr₂ out of a whole dimer on a perfect (100) terrace needed about twice the energy that their measured desorption temperatures imply (2.1 eV or 93% more, for an assumed prefactor of 10¹⁴ per second), which missed our mark, so a real face probably loses them by another route. RPBE has no dispersion term, so can put a state that dispersion binds, as it does a large adsorbed molecule, far too high. The methods' agreement is therefore also counted without it."}, {"for": ["Si(100)-(2×1), with one Cl on each dimer atom; site 1; (*Si)SiCl₃", "Si₀.₅Ge₀.₅(100)-(2×1), with one Cl on each dimer atom; site 1; (*Si)SiCl₃", "Si₀.₅Ge₀.₅(100)-(2×1), with one Cl on each dimer atom; site 2; (*Si)GeCl₃"], "about": "Plane-wave PAW DFT on slabs in the DFT code, with no zero-point terms. A learned potential proposed the structures, r²SCAN+rVV10 converged them, and any other method is a single point on those. Against seven measured activation energies of eliminations from silanes, halodisilanes and germanes in the gas, r²SCAN+rVV10 with zero-point terms was off by 0.18 eV on average (8%), and missed our mark on the changes between like reactions (0.28 eV off, or about 100% of their mean size). On those molecules ωB97M-V (7%) and CCSD(T) (5%) met our marks. Taking SiF₂, SiCl₂, GeCl₂ or GeBr₂ out of a whole dimer on a perfect (100) terrace needed about twice the energy that their measured desorption temperatures imply (2.1 eV or 93% more, for an assumed prefactor of 10¹⁴ per second), which missed our mark, so a real face probably loses them by another route. RPBE has no dispersion term, so can put a state that dispersion binds, as it does a large adsorbed molecule, far too high. The methods' agreement is therefore also counted without it. A value “on a cluster” is a hybrid's on the slab, corrected to the named method on a cluster that is cut from it, and so isn't independent of that hybrid's."}], "members": [{"member": "Ge(100)-(2×1), with one Cl on each dimer atom; site 1; (*Ge)GeCl₃", "note": "Its own record lists a doubt. Earlier steps left its group in a pit, and the value includes the relief of any strain there. Its layer is crowded, and the value includes that strain or its relief.", "r²SCAN+rVV10": 0.43, "rev-vdW-DF2": 0.21, "RPBE": 0.0}, {"member": "Si(100)-(2×1), with one Cl on each dimer atom; site 1; (*Si)SiCl₃", "note": "Its own record lists a doubt. Earlier steps left its group in a pit, and the value includes the relief of any strain there. Its layer is crowded, and the value includes that strain or its relief.", "r²SCAN+rVV10": 0.42, "HSE06-D3(BJ)": 0.5, "rev-vdW-DF2": 0.31, "RPBE": 0.11}, {"member": "Si₀.₅Ge₀.₅(100)-(2×1), with one Cl on each dimer atom; site 1; (*Si)SiCl₃", "note": "Its own record lists a doubt. Earlier steps left its group in a pit, and the value includes the relief of any strain there. Its layer is crowded, and the value includes that strain or its relief.", "r²SCAN+rVV10": 0.52, "rev-vdW-DF2": 0.41, "RPBE": 0.12, "ωB97M-V on a cluster": 0.62}, {"member": "Si₀.₅Ge₀.₅(100)-(2×1), with one Cl on each dimer atom; site 2; (*Si)GeCl₃", "note": "Its own record lists a doubt. Earlier steps left its group in a pit, and the value includes the relief of any strain there. Its layer is crowded, and the value includes that strain or its relief.", "r²SCAN+rVV10": 0.51, "HSE06-D3(BJ)": 0.67, "rev-vdW-DF2": 0.34, "RPBE": 0.0}, {"member": "Si₀.₅Ge₀.₅(100)-(2×1), with one Cl on each dimer atom; site 3; (*Ge)GeCl₃", "note": "Its own record lists a doubt. Earlier steps left its group in a pit, and the value includes the relief of any strain there. Its layer is crowded, and the value includes that strain or its relief. The group first parts from its back bond, and only then takes the neighbour's Cl. ", "r²SCAN+rVV10": 0.45, "HSE06-D3(BJ)": 0.55, "rev-vdW-DF2": 0.57, "RPBE": 0.11}]}, {"quantity": "the reaction energy, in eV", "methods_and_checks": [{"for": ["Ge(100)-(2×1), with one Cl on each dimer atom; site 1; (*Ge)GeCl₃", "Si₀.₅Ge₀.₅(100)-(2×1), with one Cl on each dimer atom; site 3; (*Ge)GeCl₃"], "about": "Plane-wave PAW DFT on slabs in the DFT code, with no zero-point terms. A learned potential proposed the structures, r²SCAN+rVV10 converged them, and any other method is a single point on those. Against seven measured activation energies of eliminations from silanes, halodisilanes and germanes in the gas, r²SCAN+rVV10 with zero-point terms was off by 0.18 eV on average (8%), and missed our mark on the changes between like reactions (0.28 eV off, or about 100% of their mean size). On those molecules ωB97M-V (7%) and CCSD(T) (5%) met our marks. Taking SiF₂, SiCl₂, GeCl₂ or GeBr₂ out of a whole dimer on a perfect (100) terrace needed about twice the energy that their measured desorption temperatures imply (2.1 eV or 93% more, for an assumed prefactor of 10¹⁴ per second), which missed our mark, so a real face probably loses them by another route. RPBE has no dispersion term, so can put a state that dispersion binds, as it does a large adsorbed molecule, far too high. The methods' agreement is therefore also counted without it."}, {"for": ["Si(100)-(2×1), with one Cl on each dimer atom; site 1; (*Si)SiCl₃", "Si₀.₅Ge₀.₅(100)-(2×1), with one Cl on each dimer atom; site 1; (*Si)SiCl₃", "Si₀.₅Ge₀.₅(100)-(2×1), with one Cl on each dimer atom; site 2; (*Si)GeCl₃"], "about": "Plane-wave PAW DFT on slabs in the DFT code, with no zero-point terms. A learned potential proposed the structures, r²SCAN+rVV10 converged them, and any other method is a single point on those. Against seven measured activation energies of eliminations from silanes, halodisilanes and germanes in the gas, r²SCAN+rVV10 with zero-point terms was off by 0.18 eV on average (8%), and missed our mark on the changes between like reactions (0.28 eV off, or about 100% of their mean size). On those molecules ωB97M-V (7%) and CCSD(T) (5%) met our marks. Taking SiF₂, SiCl₂, GeCl₂ or GeBr₂ out of a whole dimer on a perfect (100) terrace needed about twice the energy that their measured desorption temperatures imply (2.1 eV or 93% more, for an assumed prefactor of 10¹⁴ per second), which missed our mark, so a real face probably loses them by another route. RPBE has no dispersion term, so can put a state that dispersion binds, as it does a large adsorbed molecule, far too high. The methods' agreement is therefore also counted without it. A value “on a cluster” is a hybrid's on the slab, corrected to the named method on a cluster that is cut from it, and so isn't independent of that hybrid's."}], "members": [{"member": "Ge(100)-(2×1), with one Cl on each dimer atom; site 1; (*Ge)GeCl₃", "note": "Its own record lists a doubt. Earlier steps left its group in a pit, and the value includes the relief of any strain there. Its layer is crowded, and the value includes that strain or its relief.", "r²SCAN+rVV10": -0.31, "HSE06-D3(BJ)": -0.19, "rev-vdW-DF2": -0.6, "RPBE": -2.58}, {"member": "Si(100)-(2×1), with one Cl on each dimer atom; site 1; (*Si)SiCl₃", "note": "Its own record lists a doubt. Earlier steps left its group in a pit, and the value includes the relief of any strain there. Its layer is crowded, and the value includes that strain or its relief. It's to the lowest product found, which is at another bond or site than the path. The path's own is -0.55 eV in r²SCAN+rVV10.", "r²SCAN+rVV10": -1.0, "HSE06-D3(BJ)": -0.73, "rev-vdW-DF2": -1.05, "RPBE": -3.35, "ωB97M-V on a cluster": -0.65}, {"member": "Si₀.₅Ge₀.₅(100)-(2×1), with one Cl on each dimer atom; site 1; (*Si)SiCl₃", "note": "Its own record lists a doubt. Earlier steps left its group in a pit, and the value includes the relief of any strain there. Its layer is crowded, and the value includes that strain or its relief. It's to the lowest product found, which is at another bond or site than the path. The path's own is -0.76 eV in r²SCAN+rVV10. The lowest product also has Si42–Cl84 formed, which its energy includes. In the lowest product Cl84 bridges Ge41 and Si42, which the equation doesn't show.", "r²SCAN+rVV10": -1.24, "HSE06-D3(BJ)": -0.97, "rev-vdW-DF2": -1.4, "RPBE": -3.41, "ωB97M-V on a cluster": -1.05}, {"member": "Si₀.₅Ge₀.₅(100)-(2×1), with one Cl on each dimer atom; site 2; (*Si)GeCl₃", "note": "Its own record lists a doubt. Earlier steps left its group in a pit, and the value includes the relief of any strain there. Its layer is crowded, and the value includes that strain or its relief. It's to the lowest product found, which is at another bond or site than the path. The path's own is +0.36 eV in r²SCAN+rVV10.", "r²SCAN+rVV10": 0.22, "HSE06-D3(BJ)": 0.41, "rev-vdW-DF2": 0.03, "RPBE": -2.23}, {"member": "Si₀.₅Ge₀.₅(100)-(2×1), with one Cl on each dimer atom; site 3; (*Ge)GeCl₃", "note": "Its own record lists a doubt. Earlier steps left its group in a pit, and the value includes the relief of any strain there. Its layer is crowded, and the value includes that strain or its relief.", "r²SCAN+rVV10": -0.21, "HSE06-D3(BJ)": 0.0, "rev-vdW-DF2": -0.39, "RPBE": -2.66}]}]}